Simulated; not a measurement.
{"formula": "Ba2SrS3", "space_group": "Immm", "property": "electric field gradients and quadrupole couplings", "method": {"name": "r²SCAN+rVV10", "program": "dft", "known_error": "In our tests on 74 crystals, 83 quadrupole couplings of various elements lay typically 10% from the measured ones, and within 25% four times in five, though small ones can be far off."}, "notes": ["The gradients are for atoms at rest. Vzz is the tensor's principal value of largest size. A coupling is the size of eQVzz/h, for the isotope's tabulated quadrupole moment Q (Stone, IAEA, INDC(NDS)-0833, 2021). A site's number counts its element's sites in the structure's order.", "The remaining notes are on the crystal's structure and ground state.", "The gap in r²SCAN+rVV10 is typically 20 to 30% too narrow, by our tests."], "caution": "The crystal's structure or ground state is in some doubt; see the notes after the results.", "values": {"sites": {"Ba": {"Vzz_1e21_V_per_m2": 1.69, "asymmetry": 0.59, "isotope": "137Ba", "quadrupole_coupling_size_MHz": 9.64, "highest_NQR_line_MHz": 5.09}, "Sr": {"Vzz_1e21_V_per_m2": 2.2, "asymmetry": 0.71, "isotope": "87Sr", "quadrupole_coupling_size_MHz": 16.2, "highest_NQR_line_MHz": 2.58}, "S1": {"Vzz_1e21_V_per_m2": 2.18, "asymmetry": 0.38, "Vzz_axis": "along b (towards a neighbouring Sr)", "isotope": "33S", "quadrupole_coupling_size_MHz": 3.66, "highest_NQR_line_MHz": 1.87}, "S2": {"Vzz_1e21_V_per_m2": -1.01, "asymmetry": 0.57, "Vzz_axis": "along b (towards a neighbouring Ba)", "isotope": "33S", "quadrupole_coupling_size_MHz": 1.69, "highest_NQR_line_MHz": 0.89}}}, "structure": {"cell": {"a": 4.422, "b": 6.285, "c": 13.319}, "sites": [["Ba", "4i", 0, 0, 0.3328], ["Sr", "2a", 0, 0, 0], ["S", "2d", 0.5, 0, 0.5], ["S", "4j", 0.5, 0, 0.1579]], "relaxed_in": "r²SCAN+rVV10", "starting_structure": "a calculated one from the Alexandria database"}, "ground_state": {"method": "r²SCAN+rVV10", "program": "dft", "energy_above_hull_meV_per_atom": 17, "magnetic_order": "none"}, "notes_on_the_results": {"notes": ["By Löwdin's projections, S1's p orbital along the axis of Vzz holds 1.61 electrons, and the two across it 1.61 each on average; S2's p orbital along the axis of Vzz holds 1.61 electrons, and the two across it 1.62 each on average. These counts move charge from anions to cations, so they compare only between sites with like neighbours, and to about 0.03 electron. In our tests an imbalance of under 0.2 electron followed the gradient poorly.", "The remaining notes are on the crystal's structure and ground state.", "Another structure of this formula, one from OQMD in space group P-3m1, lies 5 meV per atom below the crystal."]}, "run_times": {"this_property": ["r²SCAN+rVV10 single point with electric field gradients (6 atoms, 192 k-points): 12 s on 4 vCPUs (AMD EPYC).", "r²SCAN+rVV10 single point (6 atoms, 192 k-points): 15 s on 4 vCPUs (AMD EPYC).", "Together these used 1.8 vCPU-minutes."]}}